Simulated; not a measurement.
{"formula": "Rh3SBr7", "space_group": "P3m1", "property": "orbital make-up of the electronic states", "method": {"name": "r²SCAN+rVV10, with Löwdin's projections of the states", "program": "our DFT code", "known_error": "In our tests on 61 crystals, our DFT code and VASP agreed within 0.05 eV on a centre and 1 point on a share nine times in ten, but another choice of orbitals often changes a share by 10 to 60% of itself, and typically moves a centre by 0.1 eV, or by 0.3 for an early metal's d and 0.7 for a metal's p."}, "notes": ["Our DFT code projects the states on free atoms' orbitals, made orthogonal by Löwdin's method, and our own script averages over energy, so counts and shares are approximate.", "A shell's centre is the mean energy of the middle 80% of its filled states, over all its element's atoms, and its marks are the means around their 10% and 90% points. Its count includes its share of the bonds, so a formally empty shell has one too.", "Energies are from the valence-band top, and states are counted down to −12 eV, or −17 for S 3p and Br 4p. A shell may have gaps between its marks, so its centre is a mean and needn't be a level. Weight in a distant band can pull a mark far out, and the centre too.", "The shares of the highest filled and the lowest empty state are means over any states that are degenerate with them. Those within 0.3 eV can differ, since a flatter band nearby can outweigh that state.", "The rest of the states lies in shells that aren't named, such as most elements' outer s, or in no orbital, as between the atoms. Most metals' empty p shells aren't projected on, so their neighbours' counts and shares take in part of that weight.", "These states are calculated without spin–orbit coupling, which would split Br 4p.", "The remaining notes are on the crystal's structure and ground state.", "In our tests on compounds of Rh, Ir, Pd, Pt or Au with oxygen or a halogen, the gap in r²SCAN+rVV10 was typically 30 to 50% narrower than HSE06's, which may itself be too wide."], "values": {"filled_shells": {"Rh 4d": {"electrons_per_atom": 7.8, "centre_eV": -2.33, "lower_mark_eV": -4.8, "upper_mark_eV": -0.4}, "S 3p": {"electrons_per_atom": 4.2, "centre_eV": -3.5, "lower_mark_eV": -5.3, "upper_mark_eV": -0.5}, "Br 4p": {"electrons_per_atom": 5.2, "centre_eV": -2.97, "lower_mark_eV": -5.0, "upper_mark_eV": -0.7}}, "shares_within_0.3_eV_of_the_valence_band_top_percent": {"Rh 4d": 48, "Br 4p": 43, "S 3p": 8, "the rest": 1}, "shares_within_0.3_eV_of_the_conduction_band_bottom_percent": {"Rh 4d": 52, "Br 4p": 37, "S 3p": 6, "the rest": 6}, "shares_of_the_highest_filled_state_percent": {"Rh 4d": 43, "Br 4p": 41, "S 3p": 15, "the rest": 2}, "shares_of_the_lowest_empty_state_percent": {"Rh 4d": 54, "Br 4p": 36, "S 3p": 5, "the rest": 5}}, "structure": {"cell": {"a": 7.21, "c": 5.887}, "sites": [["Rh", "3d", 0.1613, 0.8387, 0], ["S", "1a", 0, 0, 0.1906], ["Br", "1b", "1/3", "2/3", 0.7544], ["Br", "3d", 0.497, 0.503, 0.2336], ["Br", "3d", 0.8382, 0.1618, 0.7535]], "relaxed_in": "r²SCAN+rVV10", "starting_structure": "a calculated one, made by putting other elements into a structure from the Materials Project or the Crystallography Open Database and relaxing it with the learned potential PET-OMat"}, "ground_state": {"method": "r²SCAN+rVV10", "program": "our DFT code", "energy_above_hull_meV_per_atom": 25, "magnetic_order": "none"}, "run_times": {"this_property": ["Our DFT code, r²SCAN+rVV10 single point with density of states (11 atoms, 80 k-points, 810-point k-mesh for the density of states): 19 s on 16 vCPUs (Intel Xeon)."]}}